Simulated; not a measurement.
{"formula": "AgInCr4Se8", "space_group": "F-43m", "property": "relaxed structure and formation energy", "method": {"name": "r²SCAN", "program": "dft", "known_error": "On compounds other than oxides and halides in our tests, it missed measured formation enthalpies by 0.06 eV per atom and volumes by 1.6% on average. Its competing phases and elements may have used any of our builds. Put on one zero, their energies agreed within 0.13 meV per atom in nine of ten, but about one magnetic run in fifty ended in another state."}, "notes": ["A learned potential took the relaxation's first steps, and DFT finished it. No distortion of lower symmetry was looked for, except any that an order of spins or orbitals brings, so the crystal may be unstable against one.", "The hull is built from a list of measured and predicted phases of these elements, in the same method. Most of those were relaxed by a learned potential and then loosely by DFT, which in a few left the potential's cell as it was.", "In our tests the cohesive energies of 22 transition metals missed by 0.4 eV per atom on average, and a compound carries its elements' errors in proportion.", "A label such as Se1 counts that element's sites, in the structure's order.", "Our list of phases has no other structure of this formula, so none was compared.", "The relaxed crystal is itself among the listed phases, one from the Materials Project.", "r²SCAN can choose the wrong magnetic order, or give one to a crystal that really has none."], "caution": "Some of these results are doubtful; see the notes after them.", "values": {"formation_energy_eV_per_atom": -0.779, "energy_above_hull_meV_per_atom": 0, "cohesive_energy_eV_per_atom": 3.6, "band_gap_eV": 0.33, "gap_is_direct": false, "least_direct_gap_eV": 0.36, "density_g_per_cm3": 5.63, "volume_Å3_per_atom": 22.37, "magnetic_order": "ferromagnetic", "kind_of_order_is_decided_in_this_method": true, "net_moment_μB_per_formula_unit": 12.0, "dimensions_of_bonding": 3, "is_polar": false, "nearest_neighbours_Å": {"Cr–Se": 2.51, "Ag–Se": 2.59, "In–Se": 2.6}, "neighbours": {"Ag": "4 Se at 2.59 Å [AgSe₄ tetrahedron]", "In": "4 Se at 2.60 Å [InSe₄ tetrahedron]", "Cr": "6 Se (3 at 2.51 and 3 at 2.60 Å) [CrSe₆ octahedron, angles 81 to 97°]", "Se1": "1 In at 2.60 Å and 3 Cr at 2.60 Å", "Se2": "3 Cr at 2.51 Å and 1 Ag at 2.59 Å"}, "shortest_distances_of_other_pairs_Å": {"Cr–Cr": 3.68}, "lowest_mixture_of_other_formulas": [{"formula": "Cr2Se3", "space_group": "R-3", "share_of_atoms": 0.714, "formation_energy_eV_per_atom": -0.834, "structure_is_from": "the Materials Project"}, {"formula": "AgInSe2", "space_group": "I-42d", "share_of_atoms": 0.286, "formation_energy_eV_per_atom": -0.536, "structure_is_from": "the Materials Project"}], "energy_above_that_mixture_meV_per_atom": -30}, "structure": {"cell": {"a": 10.78}, "sites": [["Ag", "4a", 0, 0, 0], ["In", "4c", 0.25, 0.25, 0.25], ["Cr", "16e", 0.6292, 0.6292, 0.6292], ["Se", "16e", 0.389, 0.389, 0.389], ["Se", "16e", 0.8613, 0.8613, 0.8613]], "relaxed_in": "r²SCAN", "before_relaxation": {"source": "a calculated one from the Materials Project", "space_group": "F-43m", "cell": {"a": 10.853}, "sites": [["Ag", "4a", 0, 0, 0], ["In", "4c", 0.25, 0.25, 0.25], ["Cr", "16e", 0.6289, 0.6289, 0.6289], ["Se", "16e", 0.3903, 0.3903, 0.3903], ["Se", "16e", 0.8603, 0.8603, 0.8603]]}}, "notes_on_the_results": {"notes": ["Through its 4 Se, Ag shares corners with 12 Cr. Through its 4 Se, In shares corners with 12 Cr. Through its 6 Se, Cr shares edges with 6 Cr, and corners with 3 Ag and 3 In.", "The formation energy is relative to fcc Ag, tetragonal In, antiferromagnetic bcc Cr and trigonal Se.", "The gap depends on the magnetic order: on the k-points of the final runs in r²SCAN, an order with opposed spins at +6.9 meV per Cr has a gap about 0.5 eV wider than the given order's.", "The band gap runs from the top of the valence bands at Γ in the majority spin to the bottom of the conduction bands at Γ in the other. The least direct gap within one spin lies at Γ.", "Without a U, the gap in r²SCAN of a compound with moments on an open d shell can be several times too narrow."]}, "run_times": {"relaxation_and_ground_state": ["The learned potential PET-OMat, first guess at the structure, which DFT may not use (14 atoms): 7 s on 4 vCPUs (AMD EPYC).", "r²SCAN single point, 11 runs: from 8 s (14 atoms, 4×4×4 k-mesh, light settings) to 2.5 min (28 atoms, 32 k-points, spin-polarised, light settings) on 4 vCPUs, summing to 9.7 min.", "r²SCAN relaxation (14 atoms, 4×4×4 k-mesh, spin-polarised, 5 steps): 23 s on 4 vCPUs (AMD EPYC 9R45).", "r²SCAN single point with band energies, 2 runs (14 atoms, 128 k-points, spin-polarised): 17 s (bands at 2 k-points) and 75 s (bands at 32 k-points) on 4 vCPUs.", "r²SCAN single point with band energies (14 atoms, 128 k-points, bands at 2 k-points, spin-polarised): 4 s on one H100 GPU.", "Together these used 47 vCPU-minutes and 4 s of an H100."]}}